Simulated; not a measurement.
{"formula": "Ag3RhF6", "space_group": "C2/m", "property": "Bader charges", "method": {"name": "r²SCAN, with Bader's analysis of the density", "program": "our DFT code", "known_error": "In our tests on over 100 crystals, our DFT code's and VASP's mean charges of an element differed by 0.01 e in the median, and by about 0.3 e at most, in perchlorates, where our DFT code's match a calculation with all the electrons."}, "notes": ["A Bader charge is not an oxidation state: in a salt it's usually smaller, and in an alloy it also counts how the atoms share the space.", "Our own script averages the atoms' charges, and gives any maximum of the density on a bond between two like atoms of a non-metal or metalloid to those atoms.", "The remaining notes are on the crystal's structure and ground state.", "r²SCAN puts Cu's and Ag's filled d levels too high, so such a compound's gap is typically 1 to 2 eV too narrow, and can close."], "structure": {"cell": {"a": 9.746, "b": 5.559, "c": 6.318, "beta": 126.3}, "sites": [["Ag", "2a", 0, 0, 0], ["Ag", "4i", 0.3005, 0, 0.8139], ["Rh", "2d", 0, 0.5, 0.5], ["F", "4i", 0.2717, 0, 0.4261], ["F", "8j", 0.0796, 0.2585, 0.7804]], "relaxed_in": "r²SCAN", "starting_structure": "a calculated one from the Alexandria database"}, "values": {"mean_charges_e": {"Ag": 0.79, "Rh": 1.65, "F": -0.67}, "mean_basin_volumes_Å3": {"Ag": 18.0, "Rh": 11.7, "F": 12.0}}, "ground_state": {"method": "r²SCAN", "program": "our DFT code", "energy_above_hull_meV_per_atom": 0, "magnetic_order": "none"}, "run_times": {"this_property": ["Our DFT code, r²SCAN single point with Bader charges (10 atoms, 294 k-points): 21 s on 4 vCPUs (AMD EPYC)."]}}